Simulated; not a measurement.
{"material": "amorphous Ge₁₈Sb₁₇Se₆₅", "nominal_atomic_percent": {"Ge": 18.0, "Sb": 17.0, "Se": 65.0}, "how_its_cells_were_made": "A learned potential (a NEP) cooled 6 melts of about 100 atoms (starting temperature 1200 K) at 0.7 K/ps, under 0.3 GPa, and another, PET-MAD, annealed them. VASP, in r²SCAN+rVV10 without spin, then relaxed each glass's atoms and volume at 0 K. The melts were cooled under a load, which was chosen to bring six trial glasses near their measured densities. So fast a quench leaves more disorder than a real glass has, and the composition may really crystallise or unmix.", "cell": "Number 2 of 6. One cell's values scatter about the glass's.", "atoms_in_the_cell": {"Ge": 18, "Sb": 18, "Se": 66}, "structure": {"method": "A learned potential's quench, last relaxed in r²SCAN+rVV10 by our DFT code.", "cubic_cell_side_angstrom": 14.656, "positions_angstrom": {"Ge": [[11.51, 14.05, 6.19], [5.86, 7.55, 7.16], [6.31, 13.29, 3.41], [1.01, 3.24, 2.24], [2.48, 12.0, 8.17], [0.99, 3.68, 9.59], [10.07, 5.27, 0.66], [14.61, 7.08, 10.54], [14.41, 1.69, 6.33], [14.03, 9.77, 12.92], [7.16, 11.24, 12.67], [9.44, 12.74, 3.28], [1.89, 3.51, 13.23], [6.0, 10.65, 9.15], [7.74, 6.44, 10.1], [1.27, 0.17, 0.17], [11.53, 9.63, 3.48], [9.32, 5.97, 7.56]], "Sb": [[0.08, 8.55, 3.43], [10.54, 6.97, 12.01], [9.2, 2.29, 2.16], [2.93, 13.36, 3.37], [5.94, 3.58, 1.02], [2.7, 3.93, 5.56], [12.54, 7.53, 7.68], [3.32, 6.69, 14.57], [8.96, 7.13, 3.86], [11.73, 1.4, 12.1], [8.48, 0.08, 13.17], [1.74, 13.08, 11.79], [4.77, 3.46, 8.8], [5.17, 6.83, 3.35], [10.0, 14.12, 9.14], [4.82, 14.13, 9.51], [1.76, 8.47, 7.69], [4.55, 10.35, 14.54]], "Se": [[3.56, 8.45, 2.19], [3.89, 7.16, 5.95], [11.56, 5.1, 13.54], [6.51, 9.83, 6.99], [12.22, 14.07, 10.5], [7.42, 6.02, 6.08], [7.96, 6.46, 12.43], [5.5, 6.88, 9.42], [7.02, 9.55, 10.98], [13.58, 10.56, 0.42], [1.92, 1.46, 5.52], [13.47, 10.68, 4.3], [1.52, 10.55, 12.31], [12.45, 7.66, 2.52], [10.77, 12.18, 7.37], [6.93, 8.7, 3.56], [0.04, 6.99, 6.34], [0.45, 4.41, 0.28], [9.21, 12.41, 12.32], [7.16, 3.56, 3.31], [0.71, 13.07, 9.4], [10.49, 1.24, 7.23], [0.22, 0.99, 2.15], [3.22, 3.91, 2.93], [6.97, 12.79, 9.08], [0.04, 3.34, 11.73], [3.8, 4.7, 12.65], [2.63, 2.04, 9.23], [12.78, 5.83, 9.71], [10.78, 0.36, 14.36], [1.52, 10.75, 6.41], [10.08, 9.09, 5.25], [11.26, 5.47, 6.4], [5.17, 12.44, 12.86], [9.21, 7.94, 8.9], [7.94, 13.69, 1.66], [11.37, 14.03, 3.79], [8.42, 3.46, 14.53], [5.06, 3.15, 6.23], [14.56, 7.38, 12.89], [11.0, 4.14, 2.49], [0.93, 9.59, 1.2], [10.67, 9.16, 13.39], [4.86, 0.49, 3.44], [14.44, 9.16, 9.41], [7.91, 12.73, 5.1], [12.95, 2.56, 4.62], [8.61, 4.4, 9.2], [5.85, 6.15, 0.68], [9.28, 1.67, 11.21], [14.32, 4.31, 3.92], [10.15, 10.88, 1.98], [1.91, 5.91, 9.7], [3.66, 10.61, 9.75], [14.38, 14.09, 13.16], [12.02, 10.14, 11.68], [2.97, 1.53, 13.93], [3.9, 13.55, 7.13], [6.39, 1.49, 9.2], [7.14, 10.05, 0.05], [9.2, 7.37, 1.04], [4.78, 11.51, 3.3], [13.87, 14.05, 6.5], [13.89, 3.34, 8.0], [4.21, 8.34, 12.84], [2.5, 12.93, 0.83]]}}, "density": {"method": "The volume that VASP's r²SCAN+rVV10 gave after the learned potential's quench.", "known_error": "It was about 4% under the measured density in 32 chalcogenide glasses and films.", "g_per_cm3": 4.59}, "thermal_conductivity": {"method": "Calculated by the harmonic theory of Allen and Feldman, in r²SCAN+rVV10 without spin, by our plane-wave PAW DFT code. That relaxed the cell's atoms again at its volume, to 0.003 eV/Å, and found its force constants by perturbation theory, at 300 eV and Γ. They were interpolated to 4×4×4 wavevectors, with the long-ranged forces of the Born charges. A mode's diffusivity sums its couplings to the others by the heat flux, and we gave that sum's delta function a Gaussian's standard deviation of 0.36 meV, which is four spacings of the lower half of the modes. The modes have Bose–Einstein statistics, and the structure is frozen at every temperature. Anharmonicity, the long free paths of sound waves, any electrons' heat and a film's interfaces are left out.", "known_error": "It usually reads low, and it failed its check on changes. For about 35 chalcogenide glasses and films at room temperature, it gave a median of about 0.75 of the measured value, and 0.6 to 1.15 for eight in ten. Most bulk selenides read about 0.7, as did Ge₂Sb₂Te₅, the best-measured film, while one laboratory's films and two Te-rich glasses mostly read high. It followed the changes among bulk Ge–Ga–Se glasses, but among like tellurides it did worse than assuming none. Other temperatures are unchecked, and many such glasses soften or crystallise below 600 K.", "at_300_k_w_per_m_k": 0.143, "along_x_y_and_z_at_300_k_w_per_m_k": [0.139, 0.131, 0.159], "by_temperature_w_per_m_k": {"100 K": 0.129, "150 K": 0.137, "200 K": 0.14, "250 K": 0.142, "300 K": 0.143, "400 K": 0.144, "500 K": 0.145, "600 K": 0.145}}, "dielectric_response": {"method": "Perturbation theory in r²SCAN+rVV10 by our DFT code, on one shifted k-point, with the ions' part from the harmonic modes at Γ. One soft mode can dominate that part in a cell.", "known_error": "These weren't checked against measurements, and defect levels in a quenched cell's gap can inflate them. In 99 chalcogenide cells the electronic constant was a median 6% above that of a method in VASP, and the static one 9%.", "electronic_dielectric_constant": 7.54, "static_dielectric_constant": 13.1, "mean_born_charges_e": {"Ge": 2.6, "Sb": 2.74, "Se": -1.46}}, "run_times": ["r²SCAN+rVV10 relaxation, perturbation theory with a field and Allen–Feldman sums in our DFT code (102 atoms): 1,231 s on 16 vCPUs (AMD EPYC)."]}